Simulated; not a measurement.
{"title": "SnH₄(g) → SnH₃* + H*, at neighbouring atoms of two dimers in one row (bare Ge and bare Sn) on Ge(001)-2×1", "sort": "dissociative adsorption", "process": "epitaxy on Ge from the vapour, or its doping, pretreatment or contamination", "equation": "SnH₄(g) → SnH₃* + H*", "surface": "Ge(001)-2×1: rows of dimers, eight to a cell. It is clean. The site is neighbouring atoms of two dimers in one row (Ge and Sn), which are bare. In the equation, * marks a group on the surface.", "molecules": ["stannane"], "series": [{"series": "dissociative adsorption, as the site's atoms change (reaction: SnH₄(g) → SnH₃* + H*; crystal: Ge; face: (001)-2×1; cover of the other sites: none; site: neighbouring atoms of two dimers in one row)", "what_changes": "the site's atoms", "here": "at neighbouring atoms of two dimers in one row (bare Ge and bare Sn)"}, {"series": "dissociative adsorption, as the reaction changes (crystal: Ge; face: (001)-2×1; cover of the other sites: none; at neighbouring atoms of two dimers in one row (bare Ge and bare Sn))", "what_changes": "the reaction", "here": "SnH₄(g) → SnH₃* + H*"}, {"series": "dissociative adsorption, as the site changes (reaction: SnH₄(g) → SnH₃* + H*; crystal: Ge; face: (001)-2×1; cover of the other sites: none; site's atoms: Ge and Sn)", "what_changes": "the site", "here": "at neighbouring atoms of two dimers in one row (bare Ge and bare Sn)"}], "method": {"slab": "The slab has 7 atomic layers, and was built at the bulk's r²SCAN+rVV10 lattice constants. Its lowest two layers are held, as is the underside's ending of H. The top's reconstruction and cover were chosen, and weren't tested against others. For this record DFT relaxed all but the 64 held atoms of the slab's 144 (SnGe₁₁₁H₃₂), in a periodic cell of 16.00 by 16.00 Å at 90° (2.56 nm²) that is 25 Å high.", "dft": "Plane-wave PAW DFT in our DFT code, with a cutoff of 510 eV (around which the plane waves fade out), the single k-point (0.25, 0.25), Gaussian smearing of 0.02 eV and a dipole correction. Each gas is one molecule in a box, at the same cutoff. Structures were converged on r²SCAN+rVV10's own forces, to 0.03 eV/Å unless a doubt says otherwise, by our optimiser, in which a learned potential only chooses the next point. Each energy is then a single point with a search for lower electronic states, magnetic ones included. The values in HSE06-D3(BJ), rev-vdW-DF2 and RPBE are such single points on r²SCAN+rVV10's structures, and not those methods' own minima or saddles. RPBE has no dispersion term, so can put a state that dispersion binds, as it does a large adsorbed molecule, far too high.", "search": "Paths were searched with the potential PET-MAD (PET-MAD-S 1.6, learned from r²SCAN without spin), with D3(BJ) added. From 2 choices of reacting atoms it relaxed 323 poses with the bonds half made, tried to climb from 50 of them to saddles, and drove the bonds from 30 other starts, and found 23 paths, repeats included. The choices were of these sorts: SnH₃ goes to the Ge atom and H to the Sn atom; SnH₃ goes to the Sn atom and H to the Ge atom. 2 of the lowest paths were then tried in DFT. The record gives one that runs downhill from the gas if there is one, and otherwise the lowest, preferring those without side reactions. Each saddle has a negative curvature in DFT, and was followed down on both sides. A lower path, or another reaction altogether, may exist. Any barrier between the gas and the path's start wasn't searched for in DFT.", "zero_point_terms": "They are harmonic, from the vibrations of 12 atoms at and around the reacting bonds, with all the others held. Each is for r²SCAN+rVV10's own states, and needn't suit a method whose value is between others.", "warnings": "The optimiser's points go through the program's interface for dynamics, which can warn of a trajectory's energy whenever the search jumps to an unrelated structure. A real change of electronic state at a given structure shows against its single point, and is then listed as a doubt."}, "known_errors": ["This sort of step missed our check against measurements. Against 3 measured activation energies of hydrides' and HCl's sticking on Si(001) and Ge(001), with zero-point terms added and the lowest of our mechanisms for each, r²SCAN+rVV10 was off by 0.33 eV on average (98% of their mean size), and too low in each. On the same structures the error was 0.26 eV (77%) in HSE06-D3(BJ), 0.21 eV (62%) in rev-vdW-DF2, 0.19 eV (57%) in RPBE. An apparent activation energy of sticking is only a rough measure of the saddle's energy from the gas.", "In 94 random steps of this kind, a second search with two to four times the tries found a path more than 0.1 eV lower, or one with no barrier, in 6, where barriers averaged 1.0 eV. Six slower ones hadn't ended, and neither search can find a mechanism that wasn't among its routes.", "On our structures, mostly of non-metals, VASP's single points repeated 133 of r²SCAN+rVV10's barriers to 0.008 eV on average (1% of their mean size), and 159 reaction energies to 0.012 eV (1%). A finer k-mesh moved such values by under 0.01 eV on average (under 1%), and by 0.17 eV at most.", "Energies are electronic ones, extrapolated to no smearing, with no zero-point, thermal or entropy terms and no spin–orbit coupling. They hold for this slab and coverage, and the slab's size wasn't varied for this case."], "doubts": ["Some of these results are doubtful; see the notes after them."], "reacting_bonds": {"site_and_mechanism": "SnH₃ goes to the Ge atom and H to the Sn atom", "bonds_to_form": ["Sn145–Ge11", "H146–Sn15"], "bonds_to_break": ["Sn145–H146"]}, "outcome": "One saddle was found on the path.", "values": [{"quantity": "barrier", "definition": "The energy of the saddle less that of the adsorbed complex. The path itself starts 0.22 eV above the latter, and no barrier between those two was calculated.", "eV": null}, {"quantity": "saddle's energy from the gas", "definition": "The energy of the saddle less that of the reactants apart. It's negative where the saddle lies below the gas's level.", "eV": null}, {"quantity": "reverse barrier", "definition": "The energy of the saddle less that of the path's end.", "eV": null}, {"quantity": "adsorption energy", "definition": "The energy of the adsorbed complex less that of the reactants apart. It's negative where the gas binds, before it reacts. Only places near the reacting sites were searched.", "eV": {"r²SCAN+rVV10": -0.52, "HSE06-D3(BJ)": -0.61, "rev-vdW-DF2": -0.4, "RPBE": -0.01}, "agreement": "The slab's 3 methods with dispersion agree on the sign, and span 0.21 eV, or 40% of r²SCAN+rVV10's value.", "zero_point_term_to_add_eV": {"r²SCAN+rVV10": 0.03}}, {"quantity": "reaction energy", "definition": "The energy of the path's end less that of the reactants apart. It's negative where the step releases energy. The product is the minimum in which this path ends, and may not be the lowest.", "eV": {"r²SCAN+rVV10": -0.03, "HSE06-D3(BJ)": -0.1, "rev-vdW-DF2": 0.07, "RPBE": 0.75}, "agreement": "The slab's 3 methods with dispersion disagree on the sign, and span 0.17 eV.", "zero_point_term_to_add_eV": {"r²SCAN+rVV10": 0.01}}, {"quantity": "reaction energy to the lowest product found", "definition": "The same equation's energy, to the lowest product of a separate search over sites and conformers, which a learned potential proposed and DFT relaxed. No path to that product was calculated. This case's series take this value. Its route or site, before it relaxed: SnH₃ goes to the Sn atom and H to the Ge atom. In it Ge11 is bonded to H146, Ge27, Ge23 and Ge12; Sn15 is bonded to Ge31, Ge27, Ge16 and Sn145; Sn145 is bonded to H148, H149, H147 and Sn15; H146 is bonded to Ge11.", "eV": {"r²SCAN+rVV10": -1.44, "HSE06-D3(BJ)": -1.46, "rev-vdW-DF2": -1.17, "RPBE": -0.63}, "agreement": "The slab's 3 methods with dispersion agree on the sign, and span 0.29 eV, or 20% of r²SCAN+rVV10's value. RPBE, without dispersion, has the same sign as r²SCAN+rVV10."}], "notes": ["Where two minima follow each other on the path, the saddle between them wasn't located. They can differ in conformation or in bonding.", "No rate is given, since the barrier or the vibrations that were calculated don't support one."], "states": {"about": "All of these are r²SCAN+rVV10's, unless a key names another method. An atom's number is its place in the cell, and a bonded neighbour is any atom within about 1.3 times the sum of the covalent radii, which at a saddle can be a mere contact. Energies count from the surface before the step, with any arriving gas far away. An imaginary wavenumber is from DFT's curvature along a direction that the optimiser's model gave, so its size is a lower limit. Stiff vibrations are the harmonic ones above 1300 cm⁻¹, of the atoms around the reacting bonds alone. Bader's charges are left out where their basins were doubtful, and on a slab with covalent bonds between like atoms, where their signs can mislead. Löwdin's are on another scale, and are too positive by the electrons that their orbitals miss, as their mean shows. A slab's gap and edges are those of the whole thin slab at its k-points, surface states and underside included, so they aren't the material's own. Those points omit Γ, so they can overstate even the slab's gap, and serve only to compare states. Where a molecule has no bound empty level, its LUMO is a state of its box. The dipole is the whole cell's, and is positive where its positive end is on top.", "in_order": [{"state": "the surface before the step", "is": "a minimum", "bonded_neighbours_Å": {"Ge11": "Ge23 2.43, Ge27 2.43, Ge12 2.53", "Sn15": "Ge31 2.72, Ge27 2.72, Ge16 2.75"}, "loewdin_charges_e": {"Ge11": 0.2, "Sn15": 0.09, "mean of all atoms": 0.03}, "gap_eV": {"r²SCAN+rVV10": 0.73, "HSE06-D3(BJ)": 1.08}, "band_edges_from_the_vacuum_eV": {"r²SCAN+rVV10": {"highest_filled": -5.12, "lowest_empty": -4.38}, "HSE06-D3(BJ)": {"highest_filled": -5.21, "lowest_empty": -4.13}}, "dipole_e_Å": -0.07}, {"state": "the arriving gas", "is": "a molecule of SnH₄", "lengths_Å": {"Sn145–H146": 1.7}, "stiff_vibrations_per_cm": [1944, 1950, 1950, 1950], "bonded_neighbours_Å": {"Sn145": "H146 1.70, H148 1.70, H149 1.71, H147 1.71", "H146": "Sn145 1.70"}, "loewdin_charges_e": {"Sn145": 0.6, "H146": -0.1, "mean of all atoms": 0.04}, "homo_lumo_gap_eV": {"r²SCAN+rVV10": 7.91, "HSE06-D3(BJ)": 8.1}}, {"state": "the adsorbed complex", "is": "a minimum off the path, the lowest that was found with the gas whole, which may lie at another site", "energy_eV": -0.52, "lengths_Å": {"Sn145–H146": 1.8, "H146–Ge11": 1.84, "Sn145–Ge11": 3.32}, "stiff_vibrations_per_cm": [1546, 1936, 1970, 1986], "bonded_neighbours_Å": {"Ge11": "H146 1.84, Ge27 2.45, Ge23 2.45, Ge12 2.58", "Sn145": "H149 1.70, H147 1.70, H148 1.71, H146 1.80", "H146": "Sn145 1.80, Ge11 1.84"}, "loewdin_charges_e": {"Ge11": 0.14, "Sn145": 0.72, "H146": -0.09, "mean of all atoms": 0.03}, "gap_eV": {"r²SCAN+rVV10": 0.75, "HSE06-D3(BJ)": 1.1}, "dipole_e_Å": 0.37, "other_bonds_since_the_reactants": "Ge11–H146 formed"}, {"state": "the path's start", "is": "a minimum", "energy_eV": -0.3, "lengths_Å": {"Sn145–Ge11": 5.97, "H146–Sn15": 3.43, "Sn145–H146": 1.7}, "other_bonds_since_the_reactants": "Ge14–H148 formed"}, {"state": "intermediate 1", "is": "a minimum", "energy_eV": -0.21, "lengths_Å": {"Sn145–Ge11": 4.89, "H146–Sn15": 2.2, "Sn145–H146": 1.77}}, {"state": "the saddle", "is": "a saddle", "energy_eV": 0.29, "lengths_Å": {"Sn145–Ge11": 3.86, "H146–Sn15": 1.83, "Sn145–H146": 2.08}, "angles_deg": {"H146–Sn145–Ge11": 96, "Sn145–H146–Sn15": 114}, "imaginary_wavenumber_per_cm": 120, "stiff_vibrations_per_cm": [1472, 1785, 1870, 1918], "bonded_neighbours_Å": {"Ge11": "Ge23 2.42, Ge27 2.44, Ge12 2.49", "Sn15": "H146 1.83, Ge31 2.64, Ge27 2.72, Ge16 2.72", "Sn145": "H149 1.71, H147 1.72, H148 1.73, H146 2.08, Ge27 3.09", "H146": "Sn15 1.83, Sn145 2.08"}, "loewdin_charges_e": {"Ge11": 0.18, "Sn15": 0.4, "Sn145": 0.66, "H146": -0.11, "mean of all atoms": 0.03}, "gap_eV": {"r²SCAN+rVV10": 0.64, "HSE06-D3(BJ)": 0.98}, "dipole_e_Å": 0.02, "other_bonds_since_the_reactants": "Ge27–Sn145 formed"}, {"state": "the path's end", "is": "a minimum", "energy_eV": -0.03, "lengths_Å": {"Sn145–Ge11": 3.04, "H146–Sn15": 1.74, "Sn145–H146": 3.2}, "stiff_vibrations_per_cm": [1790, 1881, 1902, 1921], "bonded_neighbours_Å": {"Ge11": "Ge23 2.43, Ge12 2.47, Ge27 2.56, Sn145 3.04", "Sn15": "H146 1.74, Ge31 2.65, Ge27 2.70, Ge16 2.72", "Sn145": "H147 1.71, H149 1.71, H148 1.71, Ge27 2.77, Ge11 3.04", "H146": "Sn15 1.74"}, "loewdin_charges_e": {"Ge11": 0.18, "Sn15": 0.35, "Sn145": 0.58, "H146": -0.1, "mean of all atoms": 0.03}, "gap_eV": {"r²SCAN+rVV10": 0.59, "HSE06-D3(BJ)": 0.92}, "dipole_e_Å": -0.09, "other_bonds_since_the_reactants": "Ge27–Sn145 formed"}]}, "structures": {"about": "Positions in Å of the reacting groups and the atoms that hold them, with the vacuum along +z. The slab is periodic in its plane, so two bonded atoms may be printed a cell apart. The minima and saddles are r²SCAN+rVV10's.", "the path's start": "Ge11 9.09 7.90 14.91; Ge12 11.45 8.04 15.72; Ge14 3.06 12.00 15.03; Sn15 9.29 12.01 15.15; Ge16 11.88 12.00 15.77; Ge23 8.09 5.83 14.14; Ge27 8.06 9.93 14.09; Ge31 8.07 14.08 14.07; Sn145 5.34 11.81 17.43; H146 6.33 12.93 16.60; H147 5.16 12.17 19.08; H148 3.68 12.01 16.78; H149 5.79 10.20 17.13", "the saddle": "Ge11 9.11 7.89 14.91; Ge12 11.46 8.04 15.70; Ge14 3.02 12.00 14.91; Sn15 9.14 12.08 15.41; Ge16 11.83 11.98 15.79; Ge23 8.10 5.83 14.14; Ge27 8.10 9.95 14.07; Ge31 8.06 14.07 14.05; Sn145 6.78 10.28 16.84; H146 8.11 11.88 16.92; H147 5.62 11.46 17.33; H148 5.88 9.07 16.00; H149 7.68 9.58 18.11", "the path's end": "Ge11 9.18 7.89 14.77; Ge12 11.48 8.03 15.67; Ge14 3.01 12.02 14.92; Sn15 9.06 12.12 15.60; Ge16 11.77 12.04 15.81; Ge23 8.12 5.83 14.06; Ge27 8.04 10.09 14.15; Ge31 8.11 14.06 14.08; Sn145 6.99 9.10 16.50; H146 8.10 12.05 17.05; H147 5.81 10.32 16.68; H148 6.23 7.57 16.34; H149 8.12 9.13 17.78"}, "notes_on_the_results": {"doubts": ["The program warned of the lowest product in HSE06-D3(BJ) (dispersion reference change).", "Another proposed path, which might be lower, came to nothing in DFT. A fragment took another site first.", "One of the potential's lowest adsorbed complexes reacted as DFT relaxed it, by this step or another, so there may be a way with no barrier, or a deeper well before the saddle."]}, "run_times": ["relaxations with the learned potential PET-MAD and D3(BJ) (144 atoms): 47 s on 8 vCPUs (AMD EPYC).", "r²SCAN+rVV10 relaxation in our DFT code, with the learned potential PET-MAD choosing the steps, 15 runs (144 to 151 atoms): 139 to 1,431 s each on 16 vCPUs (AMD EPYC, Intel Xeon).", "r²SCAN+rVV10 single point in our DFT code, with a search for lower electronic states, 18 runs (144 to 149 atoms): 225 to 978 s each on 16 vCPUs (AMD EPYC, Intel Xeon, Intel Xeon 6975P-C).", "search for the step's paths with the learned potential PET-MAD and D3(BJ), 2 runs (149 atoms): 5,750 to 6,888 s each on 16 vCPUs (AMD EPYC).", "r²SCAN+rVV10 relaxation of a molecule in our DFT code, with the learned potential PET-MAD choosing the steps (5 atoms): 16 s on 8 vCPUs (AMD EPYC).", "r²SCAN+rVV10 single point of a molecule in our DFT code, with a search for lower electronic states (5 atoms): 17 s on 8 vCPUs (AMD EPYC).", "r²SCAN+rVV10 search for saddles and their ends in our DFT code, with the learned potential PET-MAD choosing the steps, 4 runs (149 atoms): 1,944 to 16,560 s each on 16 vCPUs (AMD EPYC, Intel Xeon).", "search for the lowest product with the learned potential PET-MAD and D3(BJ) (149 atoms): 344 s on 16 vCPUs (AMD EPYC).", "a run of our DFT code that needed more memory (152 atoms): 359 s on 16 vCPUs (AMD EPYC).", "r²SCAN+rVV10 relaxation in our DFT code, with the learned potential PET-MAD choosing the steps (152 atoms): 675 s on 32 vCPUs (Intel Xeon).", "rev-vdW-DF2 single point of a molecule in our DFT code, with a search for lower electronic states (5 atoms): 12 s on 8 vCPUs (AMD EPYC).", "RPBE single point of a molecule in our DFT code, with a search for lower electronic states (5 atoms): 8 s on 8 vCPUs (AMD EPYC).", "HSE06-D3(BJ) single point of a molecule in our DFT code, with a search for lower electronic states (5 atoms): 15 s on 8 vCPUs (AMD EPYC).", "rev-vdW-DF2 single point in our DFT code, with a search for lower electronic states, 3 runs (144 to 149 atoms): 206 to 664 s each on 16 vCPUs (AMD EPYC, Intel Xeon, Intel Xeon 6975P-C).", "RPBE single point in our DFT code, with a search for lower electronic states, 3 runs (144 to 149 atoms): 198 to 255 s each on 16 vCPUs (AMD EPYC, Intel Xeon 6975P-C).", "HSE06-D3(BJ) single point in our DFT code, with a search for lower electronic states (144 atoms): 35 s on one H200.", "HSE06-D3(BJ) single point in our DFT code, with a search for lower electronic states, 2 runs (149 atoms): 38 s each on one H100.", "r²SCAN+rVV10 force constants by finite differences in our DFT code, 5 runs (144 to 149 atoms): 1,896 to 3,600 s each on 16 vCPUs (AMD EPYC, Intel Xeon, Intel Xeon 6975P-C).", "r²SCAN+rVV10 force constants by finite differences in our DFT code (5 atoms): 55 s on 8 vCPUs (AMD EPYC).", "rev-vdW-DF2 single points on 3 structures in our DFT code, with a search for lower electronic states (149 atoms): 1,385 s on 16 vCPUs (Intel Xeon).", "RPBE single points on 3 structures in our DFT code, with a search for lower electronic states (149 atoms): 1,311 s on 16 vCPUs (Intel Xeon).", "HSE06-D3(BJ) single points on 3 structures in our DFT code, with a search for lower electronic states (149 atoms): 127 s on one H100."]}